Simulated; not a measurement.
{"formula": "Sr2TeSe", "space_group": "R3m", "property": "relaxed structure and formation energy", "method": {"name": "r²SCAN+rVV10", "program": "dft"}, "notes": ["A learned potential took the relaxation's first steps, and DFT finished it. No distortion of lower symmetry was looked for, except any that an order of spins or orbitals brings, so the crystal may be unstable against one.", "The values with spin–orbit coupling rest on a further run, with no atom moved. All the others leave it out.", "The hull is built from a list of measured and predicted phases of these elements, in the same method. Most of those were relaxed by a learned potential and then loosely by DFT, which in a few left the potential's cell as it was.", "A label such as Sr1 counts that element's sites, in the structure's order.", "The formation energy is relative to fcc Sr (ferromagnetic in r²SCAN+rVV10, unlike the real metal; the moments lower that metal by about 8 meV per Sr atom), trigonal Te and trigonal Se.", "The gap in r²SCAN+rVV10 is typically 20 to 30% too narrow, by our tests.", "With spin–orbit coupling a gap in r²SCAN+rVV10 is usually too narrow, so it needn't be nearer the real one than the gap without."], "caution": "Some of these results are doubtful; see the notes after them.", "structure": {"cell": {"a": 4.475, "c": 23.44}, "sites": [["Sr", "3a", 0, 0, 0], ["Sr", "3a", 0, 0, 0.1783], ["Te", "3a", 0, 0, 0.4212], ["Se", "3a", 0, 0, 0.5907]], "relaxed_in": "r²SCAN+rVV10", "before_relaxation": {"source": "a calculated one from the Alexandria database", "space_group": "R3m", "cell": {"a": 4.516, "c": 23.603}, "sites": [["Sr", "3a", 0, 0, 0], ["Sr", "3a", 0, 0, 0.1781], ["Te", "3a", 0, 0, 0.4213], ["Se", "3a", 0, 0, 0.5905]]}}, "values": {"formation_energy_eV_per_atom": -2.117, "energy_above_hull_meV_per_atom": 97, "cohesive_energy_eV_per_atom": 4.39, "band_gap_eV": 2.14, "gap_is_direct": false, "least_direct_gap_eV": 2.69, "density_g_per_cm3": 4.68, "volume_Å3_per_atom": 33.87, "magnetic_order": "none", "formation_energy_with_spin_orbit_eV_per_atom": -2.112, "band_gap_with_spin_orbit_eV": 1.9, "least_direct_gap_with_spin_orbit_eV": 2.58, "dimensions_of_bonding": 3, "is_polar": true, "nearest_neighbours_Å": {"Sr–Se": 3.14, "Sr–Te": 3.3}, "neighbours": {"Sr1": "3 Se at 3.14 Å and 3 Te at 3.30 Å [SrSe₃Te₃ octahedron, angles 85 to 92°]", "Sr2": "3 Se at 3.18 Å and 3 Te at 3.34 Å [SrSe₃Te₃ trigonal prism]", "Te": "6 Sr (3 at 3.30 and 3 at 3.34 Å)", "Se": "6 Sr (3 at 3.14 and 3 at 3.18 Å)"}, "lowest_mixture_of_other_formulas": [{"formula": "SrSe", "space_group": "Fm-3m", "share_of_atoms": 0.5, "formation_energy_eV_per_atom": -2.388, "structure_is_from": "the Materials Project"}, {"formula": "SrTe", "space_group": "Fm-3m", "share_of_atoms": 0.5, "formation_energy_eV_per_atom": -2.04, "structure_is_from": "the Materials Project"}], "energy_above_that_mixture_meV_per_atom": 97}, "notes_on_the_results": {"notes": ["Through its 3 Te and 3 Se, each Sr shares a face with 1 Sr, edges with 9 Sr, and corners with 9 Sr (Sr–Te/Se–Sr 134 to 179°).", "Another structure of this formula, one from Alexandria in space group R-3m, lies 80 meV per atom below the crystal. That structure has a formation energy of −2.197 eV per atom and 33.7 Å³ per atom, and is listed with 4 atoms in its primitive cell. On its own mesh of k-points, that structure's gap is 2.1 eV in r²SCAN+rVV10.", "No moments survive from a start with parallel spins.", "The band gap is indirect, from the zone-boundary point k = (0, 0, 1.5) to the zone-boundary point k = (0, 0.5, 1). The least direct gap lies at the zone-boundary point k = (0, 0.5, 1). Here k is in the reciprocal axes of the conventional cell."], "on_the_method": {"known_error": "On compounds with a large volume per atom in our tests, it missed measured formation enthalpies by 0.06 eV per atom and volumes by 1.7% on average. Its competing phases and elements may have used any of our builds. Put on one zero, their energies agreed within 0.13 meV per atom in nine of ten, but about one magnetic run in fifty ended in another state."}}, "run_times": {"relaxation_and_ground_state": ["The learned potential PET-MAD, first guess at the structure, which DFT may not use (4 atoms): 15 s on 4 vCPUs (AMD EPYC).", "r²SCAN+rVV10 single point, 3 runs (4 atoms): from 4 s (49 k-points) to 8 s (338 k-points) on 4 vCPUs, summing to 20 s.", "r²SCAN+rVV10 relaxation (4 atoms, 64 k-points, 5 steps): 7 s on 4 vCPUs (Intel Xeon).", "r²SCAN+rVV10 single point with band energies, 2 runs (4 atoms, 64 k-points): 5 s (bands at 8 k-points) and 6 s (bands at 51 k-points) on 4 vCPUs (AMD EPYC).", "r²SCAN+rVV10+SOC single point with band energies (4 atoms, 49 k-points, bands at 9 k-points): 12 s on 4 vCPUs (Intel Xeon).", "r²SCAN+rVV10+SOC single point with band energies (4 atoms, 49 k-points, with a search for the band edges over many further k-points): 12 s on 16 vCPUs (Intel Xeon).", "Together these used 7.5 vCPU-minutes."]}}